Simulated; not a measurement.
{"formula": "Mg2Ni3Si", "space_group": "R-3m", "property": "surface energy and work function", "of": {"face": "(1 0 -1 1)", "termination": "half a plane of Ni, with Mg at 0.50 Å beneath it as cut"}, "method": {"name": "r²SCAN on a slab", "program": "dft", "known_error": "In our r²SCAN tests, work functions were 0.2 eV too low on average and up to 0.7 (37 faces of 16 crystals), and five elements' mean surface energies within 21% of measurement; compounds' are untested."}, "notes": ["The slab has no spin, so any moment that Ni would take up at the face is left out.", "The surface stress is rough: in our test on one face of a metal, it went from 0.8 to 1.9 N/m with the mesh and the thickness.", "The cut leaves half of one plane on each side, and a face that ends in a whole plane can have very different values.", "The cut breaks 36.0 Mg–Ni (2.69 to 2.83 Å), 15.4 Mg–Mg (2.75 to 3.00 Å), 10.3 Mg–Si (2.89 Å), 10.3 Ni–Ni (2.47 Å) and 5.1 Ni–Si (2.32 Å) bonds per nm², for the two new faces together.", "The slab is bare and stoichiometric. A learned potential (PET-OMat) chose its cut and starting positions, from which r²SCAN relaxed it. A reconstruction may have been missed, and no other thickness was tried."], "structure": {"cell": {"a": 4.949, "c": 10.97}, "sites": [["Mg", "6c", 0, 0, 0.3746], ["Ni", "9d", 0.5, 0, 0.5], ["Si", "3a", 0, 0, 0]], "relaxed_in": "r²SCAN", "starting_structure": "a calculated one from the Materials Project", "slab": {"atoms": 48, "thickness_A": 16.0, "surface_cell": {"a": 4.64, "b": 8.4, "gamma": 94.4}}}, "values": {"surface_energy_J_per_m2": 1.92, "work_function_eV": 3.43, "tensile_surface_stress_averaged_over_directions_N_per_m": 1.3, "outer_atoms_move_out_from_slab_middle_A": {"Ni": -0.16}}, "ground_state": {"method": "r²SCAN", "program": "dft", "energy_above_hull_meV_per_atom": 0, "magnetic_order": "none"}, "notes_on_the_results": {"notes": ["Another cut of this face gives 1.89 J/m², as the mean of its two sides."]}, "run_times": {"this_property": ["The learned potential PET-OMat, first guess at the structure, which DFT may not use (6 atoms): 9 s on 4 vCPUs (AMD EPYC).", "The learned potential PET-OMat, screening and relaxations of candidate slabs, 3 runs (at most 112 atoms): from 28 s (1 face) to 2.5 min (12 faces) on 16 vCPUs, summing to 3.9 min.", "r²SCAN relaxation in a fixed cell, 6 runs (cell with vacuum): from 21 s (24 atoms, 64 k-points, 4 steps) to 2.0 min (60 atoms, 32 k-points, 4 steps) on 16 vCPUs (AMD EPYC), summing to 6.5 min.", "r²SCAN single point, 9 runs: from 26 s (24 atoms, 121 k-points, cell with vacuum) to 3.1 min (60 atoms, 72 k-points, cell with vacuum) on 16 vCPUs (AMD EPYC), summing to 12 min.", "r²SCAN single point, 3 runs (6 atoms): from 34 s (2,178 k-points) to 70 s (2,640 k-points) on 4 vCPUs (AMD EPYC), summing to 2.3 min.", "Together these used 6.2 vCPU-hours.", "These runs were for 6 cuts of its faces together."]}}